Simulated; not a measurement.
{"formula": "SrCu2GeS4", "space_group": "P3_221", "property": "band gap", "method": {"name": "HSE06, without phonons or spin–orbit coupling, but for the values that name the coupling", "program": "our DFT code", "known_error": "In our tests on 80 compounds of Cu or Ag, HSE06 missed the measured gap by 0.35 eV on average, and was usually too narrow."}, "notes": ["HSE06's band edges were sought on its k-mesh, at points where the ground state's bands lie at or near their edges, and where its own levels pointed to a narrower gap. So a place that symmetry doesn't fix is usually taken from those bands, and is only rough.", "Coordinates of k are in the reciprocal axes of the conventional cell."], "structure": {"cell": {"a": 6.138, "c": 15.208}, "sites": [["Sr", "3a", 0.4454, 0, "2/3"], ["Cu", "6c", 0.0752, 0.4237, 0.5782], ["Ge", "3b", 0.2854, 0, "1/6"], ["S", "6c", 0.0371, 0.5277, 0.948], ["S", "6c", 0.1022, 0.7674, 0.5022]], "relaxed_in": "r²SCAN", "starting_structure": "a measured one from the Crystallography Open Database"}, "values": {"band_gap_eV": 2.39, "gap_type": "indirect", "valence_top_at": "near k = (0, 0, 0.17)", "conduction_bottom_at": "K", "least_direct_gap_eV": 2.45, "least_direct_gap_at": "Γ", "band_gap_with_spin_orbit_eV": 2.37}, "measured": ["Measured on Cu2SrGeS4 (trigonal): band gap 2.8 eV."], "ground_state": {"method": "r²SCAN", "program": "our DFT code", "energy_above_hull_meV_per_atom": 0, "band_gap_eV": 1.53, "magnetic_order": "none"}, "notes_on_the_results": {"notes": ["The gap with spin–orbit coupling is HSE06's, less the 0.02 eV that the coupling takes from the gap in r²SCAN on this structure.", "The remaining notes are on the crystal's structure and ground state.", "The crystal's relaxation began in space group P3_2 with 24 atoms in the primitive cell, and ended within 0.03 Å of the higher symmetry of space group P3_221.", "An estimate puts this formula's other structure higher. It rests on a stored DFT result in ABINIT's r²SCAN, shifted by a fit to the scale of our DFT code's r²SCAN. Only the shift depends on a structure that a learned potential relaxed."]}, "run_times": {"this_property": ["Our DFT code, HSE06 single point with band energies (24 atoms, 32 k-points, bands at 4 k-points): 3.4 min on 16 vCPUs (Intel Xeon).", "Our DFT code, r²SCAN+SOC single point with band energies (24 atoms, 32 k-points, with a search for the band edges over many further k-points): 89 s on 16 vCPUs (AMD EPYC).", "Together these used 78 vCPU-minutes.", "Of these, the runs added for a study of the band edges with spin–orbit coupling (methods run: r²SCAN+SOC) used 24 vCPU-minutes.", "A calculation may also rest on runs that weren't added for it."]}}